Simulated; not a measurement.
{"formula": "Rb4Mn3F10", "space_group": "I4/mmm", "property": "effective masses", "method": {"name": "r²SCAN+U without spin–orbit coupling or phonons, as the bare bands' conductivity masses, averaged over each edge's carriers at 300 K", "program": "The DFT code and BoltzTraP2 26.3.1"}, "notes": ["A carrier's mass is the harmonic mean over directions.", "The distance to the next band is the least at one k-point, among the states within 0.1 eV of the edge.", "The moments are held in their order, which a real crystal may have lost at 300 K. Another order, even of nearly the same energy, can halve or double a heavy mass.", "Values are capped at 50 mₑ. A heavier mass is only rough, and the interpolation's noise can make it far too light.", "These masses can depend strongly on the U, and with the same U two codes differed by a quarter in one of our tests. Real carriers in such a crystal may hop as small polarons, which are left out.", "The remaining notes are on the crystal's structure and ground state.", "In our tests on five chlorides and bromides, the gap in r²SCAN with a U was up to 1.5 eV too narrow. We have tested no fluoride, whose gap may be several eV too narrow.", "r²SCAN+U can choose the wrong magnetic order, or give one to a crystal that really has none."], "caution": "Some of these results are doubtful; see the notes after them.", "structure": {"cell": {"a": 4.243, "c": 30.788}, "sites": [["Rb", "4e", 0, 0, 0.2969], ["Rb", "4e", 0, 0, 0.4315], ["Mn", "2a", 0, 0, 0], ["Mn", "4e", 0, 0, 0.1383], ["F", "4c", 0, 0.5, 0], ["F", "4e", 0, 0, 0.069], ["F", "4e", 0, 0, 0.2065], ["F", "8g", 0, 0.5, 0.1374]], "relaxed_in": "r²SCAN+U (U = 1.7 eV on Mn)", "starting_structure": "a calculated one from the Alexandria database"}, "values": {"electron_mass_mₑ": 0.52, "electron_masses_by_direction_mₑ": {"in the ab plane": 0.49, "along c": 0.57}, "electron_density_of_states_mass_mₑ": 0.51, "effective_density_of_conduction_states_at_300_K_per_cm3": 9.2e+18, "distance_to_the_next_conduction_band_of_its_spin_eV": 0.57, "hole_mass_mₑ": 43, "hole_masses_by_direction_mₑ": {"in the ab plane": 29, "along c": "over 50"}, "hole_density_of_states_mass_mₑ": 17, "effective_density_of_valence_states_at_300_K_per_cm3": 1.8e+21, "distance_to_the_next_valence_band_of_its_spin_eV": 0.0}, "ground_state": {"method": "r²SCAN+U", "program": "dft", "energy_above_hull_meV_per_atom": 0, "magnetic_order": "antiferromagnetic"}, "notes_on_the_results": {"notes": ["Holes: 29.4 mₑ in the ab plane and 560 along c, with a harmonic mean of 43.0. Their density-of-states mass, with all bands and valleys, is 17.3 mₑ. At the edge's own wavevector, the next band of its spin lies 0.06 eV lower. Among the states within 0.1 eV of the edge, that vertical distance falls to zero.", "The magnetic cell is twice as large as the crystal's primitive cell. That folds the bands, so the next band can be the same one, brought from another wavevector."], "on_the_method": {"known_error": "We have no test on magnets or on bands as narrow as its holes', whose masses depend strongly on the functional and the U, and whose real carriers often hop as small polarons."}}, "run_times": {"this_property": ["r²SCAN+U single point with band energies, 5 runs (34 atoms, 80 k-points, spin-polarised): from 60 s (bands at 27 k-points) to 5.2 min (bands at 320 k-points) on 16 vCPUs, summing to 15 min.", "BoltzTraP2, band interpolation and Boltzmann transport (34 atoms, 16 bands, 187 irreducible k-points): 5 s on 4 vCPUs (AMD EPYC).", "Together these used 4.0 vCPU-hours."]}}